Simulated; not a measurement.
{"formula": "Li2MnWO6", "space_group": "R3", "property": "band gap", "method": {"name": "HSE06, without phonons or spin–orbit coupling, but for the values that name the coupling", "program": "dft", "known_error": "In our tests on 44 magnetic insulators of 3d metals, HSE06 missed the measured gap, mostly an edge of absorption, by 0.7 eV on average, and was usually too wide."}, "notes": ["Whether the gap is direct is judged in the zone of the magnetic cell, which is twice as large as the crystal's primitive cell and folds its bands.", "Excitations within a partly filled d shell can absorb light far below this gap.", "That is with the moments along c, and is only an estimate, since a magnet's band edges may be other states in the two methods.", "The remaining notes are on the crystal's structure and ground state.", "r²SCAN+U can choose the wrong magnetic order, or give one to a crystal that really has none."], "structure": {"cell": {"a": 4.985, "c": 13.169}, "sites": [["Li", "3a", 0, 0, 0], ["Li", "3a", 0, 0, 0.5062], ["Mn", "3a", 0, 0, 0.2193], ["W", "3a", 0, 0, 0.7198], ["O", "9b", 0.0511, 0.337, 0.2941], ["O", "9b", 0.0514, 0.7108, 0.7948]], "relaxed_in": "r²SCAN+U (U = 1.7 eV on Mn and 3 eV on W)", "starting_structure": "a calculated one from the Materials Project"}, "values": {"band_gap_eV": 2.71, "gap_type": "indirect", "least_direct_gap_eV": 2.81, "band_gap_with_spin_orbit_eV": 2.69, "sizes_of_the_largest_moments_within_atomic_spheres_μB": {"Mn": 2.55}}, "ground_state": {"method": "r²SCAN+U", "program": "dft", "energy_above_hull_meV_per_atom": 55, "band_gap_eV": 1.79, "band_gap_with_spin_orbit_eV": 1.78, "magnetic_order": "antiferromagnetic"}, "notes_on_the_results": {"notes": ["The gap with spin–orbit coupling is HSE06's, less the 0.02 eV that the coupling takes from the gap in r²SCAN+U on this structure."]}, "run_times": {"this_property": ["HSE06 single point with band energies (20 atoms, 48 k-points, bands at 10 k-points, spin-polarised): 74 s on 16 vCPUs (Intel Xeon)."]}}